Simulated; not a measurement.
{"formula": "Ti2V2In", "space_group": "I4/mmm", "property": "optical response and colour of a metal", "method": {"name": "r²SCAN", "program": "dft", "known_error": "In our tests on 21 metals, its reflectance near 633 nm missed the measured one by 4 percentage points in the median, but by 19 to 28 in copper, TiN and AuAl₂, and in an earlier test by 38 in VN."}, "notes": ["The spectrum is that of independent particles, without local fields or spin–orbit coupling. The free electrons' damping isn't calculated, but taken as 0.1 eV. The transitions between bands are smeared by 0.1 eV, and their lifetimes, which would smooth peaks and dips, are left out.", "A reflectance is a flat surface's at normal incidence, and the colour is that of its mirror reflection in daylight. They and ε are means over polarisations. The film is free-standing and has that mean ε, and the sunlight is AM1.5G. The sphere is far smaller than the wavelength, and a value for a range is a mean over photon energy. The dip is the lowest clear local minimum from 390 to 750 nm, and its place is only rough.", "These are the figures of the magnetic order that is given, and can change much with that order. The plasma energy and colour can be far off if the moments are false.", "The lowest plasmon is taken as the first energy at which ε₁ rises through zero with an ε₂ under 2, or under 5 if that zero is sharp. The strongest peak of energy loss can lie far higher. Over 8 eV ε₁ often grazes zero, so the plasmon can be many eV wide, and another zero could have counted. Its energy hasn't been tested against measurement.", "The remaining notes are on the crystal's structure and ground state.", "r²SCAN can give a metal moments that are too large, or that the real one lacks, and can choose the wrong order.", "r²SCAN's large moments on V made several metals' volumes over 5% too large in our tests."], "structure": {"cell": {"a": 3.242, "c": 15.95}, "sites": [["Ti", "4e", 0, 0, 0.3841], ["V", "4e", 0, 0, 0.208], ["In", "2a", 0, 0, 0]], "relaxed_in": "r²SCAN", "starting_structure": "a guess, made by putting other elements into another crystal's structure, and relaxing or resizing it with learned potentials"}, "values": {"unscreened_plasma_energy_of_free_electrons_eV": 2.44, "least_unscreened_plasma_energy_over_polarisations_eV": 0.54, "polarisation_of_plasmon_and_onset": "across c", "lowest_plasmon_eV": 14.33, "interband_onset_eV": null, "reflectance_percent": {"450 nm": 54, "550 nm": 52, "633 nm": 53, "650 nm": 53}, "permittivity_at_633_nm": {"ε1": 7.0, "ε2": 24}, "dip_in_reflectance": {"wavelength_nm": 390, "reflectance_percent": 51}, "interband_ε2": {"0.5 eV": 26, "0.75 eV": 29, "1 eV": 34, "1.25 eV": 33, "1.5 eV": 31, "2 eV": 24, "3 eV": 19, "5 eV": 9.4}, "colour_CIELAB": {"L*": 78, "a*": 1, "b*": -1, "C*": 2}, "sunlight_absorbed_by_an_opaque_piece_percent": 45, "daylight_through_a_10_nm_film_percent": 19, "width_of_hyperbolic_range_eV": 0.0, "absorption_of_a_small_sphere_in_water_um2_per_um3": {"400 to 700 nm": 11, "700 to 1350 nm": 3.6}, "mean_interband_ε2_from_800_to_2500_nm": 30}, "ground_state": {"method": "r²SCAN", "program": "dft", "energy_above_hull_meV_per_atom": 17, "magnetic_order": "antiferromagnetic"}, "notes_on_the_results": {"notes": ["The free electrons' plasma energy is 2.44 eV (3.0 across c and 0.5 along c). The plasmon is given for light polarised across c, where the crystal conducts best. That polarisation's ε₁ first rises through zero at 0.55 eV, but with an ε₂ of 25 that is too damped to count as a plasmon. The lowest zero that is sharp, or has little loss, is the plasmon at 14.33 eV.", "Up to 8 eV, the mean ε₂ of the transitions between bands has a local peak of 36 at 1.1 eV. For light polarised across c, the ε₂ of the transitions between bands is already over 1 at 0.3 eV, the lowest energy that is looked at, so no onset is given. A clear window, in which it stays under 1 just above the plasmon, is looked for only where the plasmon lies under 5 eV.", "At 633 nm, depending on the polarisation, it reflects 52% across c and 56% along c, a contrast of 4 points.", "The absorption of a small sphere of it in water has no strong, clear peak between 0.5 and 5 eV, but rises to 55 μm² per μm³ by 5 eV. The sphere's plasmon needs ε₁ near −3.5 and a small ε₂.", "From 2.68 eV to 3.11 eV, ε₁ is negative for one polarisation and positive for another, and that is the widest of several such stretches. But to count as hyperbolic it has to be larger in size than ε₂ in both, and no such range is 0.05 eV wide. Within that stretch it comes nearest at 3.00 eV, where ε is −0.77 + 18i across c and 4.3 + 21i along c."]}, "run_times": {"this_property": ["r²SCAN single point with independent-particle optics (10 atoms, 512 k-points, 128-point k-mesh for the optics, 157 bands, k·p interpolation between the k-points, spin-polarised): 2.1 min on 4 vCPUs (AMD EPYC)."]}}